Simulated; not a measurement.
{"formula": "YSc5Cu6", "space_group": "Immm", "property": "plasma frequency and Fermi velocity", "method": {"name": "r²SCAN", "program": "The DFT code and BoltzTraP2 26.3.1", "known_error": "In our tests on 28 metals, its plasma frequencies missed the measured ones by 13% in the median and were mostly too high, most of all in the magnets Fe and FeSn, at 1.7 and 2.6 times the measured."}, "notes": ["BoltzTraP2 interpolated the bands from 8410 irreducible k-points. The sums over the Fermi surface are at 300 K, without spin–orbit coupling. The plasma frequency is Drude's, unscreened. All electrons are taken to have one mean free path λ, which isn't calculated. Correlations that make electrons heavier are left out."], "values": {"plasma_frequency_eV": 4.51, "rms_fermi_velocity_1e5_m_per_s": 4.75, "resistivity_times_mean_free_path_1e-16_ohm_m2": 11.9, "lowest_plasma_frequency_eV": 4.42, "highest_plasma_frequency_eV": 4.57, "resistivity_times_mean_free_path_along_best_axis_1e-16_ohm_m2": 11.4, "resistivity_times_mean_free_path_along_worst_axis_1e-16_ohm_m2": 12.2}, "structure": {"cell": {"a": 4.625, "b": 6.569, "c": 13.882}, "sites": [["Y", "2a", 0, 0, 0], ["Sc", "2d", 0.5, 0, 0.5], ["Sc", "4i", 0, 0, 0.3314], ["Sc", "4j", 0.5, 0, 0.1657], ["Cu", "4h", 0, 0.2236, 0.5], ["Cu", "8l", 0, 0.2628, 0.1721]], "relaxed_in": "r²SCAN", "starting_structure": "a calculated one from the Alexandria database"}, "ground_state": {"method": "r²SCAN", "program": "dft", "energy_above_hull_meV_per_atom": 15, "magnetic_order": "none"}, "notes_on_the_results": {"notes": ["The plasma frequency is 4.57 eV along b, 4.55 along c and 4.42 along a, with a root mean square of 4.51. On their own k-mesh, these sums have 0.61 states per eV and atom at the Fermi level.", "The resistivity times λ is 11.4 × 10⁻¹⁶ Ω m² along b, 12.0 along c and 12.2 along a, with a harmonic mean of 11.9."]}, "run_times": {"this_property": ["r²SCAN single point with band energies, 24 runs (12 atoms, 192 k-points): from 11 s (bands at 66 k-points) to 45 s (bands at 841 k-points) on 16 vCPUs, summing to 12 min.", "BoltzTraP2, band interpolation and Boltzmann transport, 5 runs (12 atoms): from 5 s (7 bands, 66 irreducible k-points) to 63 s (8 bands, 2,800 irreducible k-points) on 4 vCPUs (AMD EPYC), summing to 91 s.", "BoltzTraP2, band interpolation and Boltzmann transport (12 atoms, 8 bands, 8,410 irreducible k-points): 3.8 min on 32 vCPUs (AMD EPYC).", "Together these used 5.3 vCPU-hours."]}}